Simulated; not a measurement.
{"formula": "Ca4Ga2Si5", "space_group": "P2/m", "property": "Bader charges", "method": {"name": "r²SCAN, with Bader's analysis of the density", "program": "our DFT code", "known_error": "In our tests on over 100 crystals, our DFT code's and VASP's mean charges of an element differed by 0.01 e in the median, and by about 0.3 e at most, in perchlorates, where our DFT code's match a calculation with all the electrons."}, "notes": ["Sites are numbered by element in the order of the structure's list, and are given only where an element's atoms differ by 0.05 e or more.", "A Bader charge is not an oxidation state: in a salt it's usually smaller, and in an alloy it also counts how the atoms share the space.", "Our own script averages the atoms' charges, and gives any maximum of the density on a bond between two like atoms of a non-metal or metalloid to those atoms.", "Electrons between the atoms, as in an electride, count as an atom's unless the density has a maximum there."], "values": {"mean_charges_e": {"Ca": 1.37, "Ga": -0.57, "Si": -0.87}, "charges_of_unlike_sites_e": {"Si1": -0.63, "Si2": -0.93, "Si3": -0.92}, "mean_basin_volumes_Å3": {"Ca": 14.3, "Ga": 23.7, "Si": 27.1}}, "structure": {"cell": {"a": 6.908, "b": 4.44, "c": 7.849, "beta": 92.68}, "sites": [["Ca", "2m", 0.2306, 0, 0.3615], ["Ca", "2m", 0.2649, 0, 0.8685], ["Ga", "2n", 0.4198, 0.5, 0.6293], ["Si", "1b", 0, 0.5, 0], ["Si", "2n", 0.0747, 0.5, 0.6451], ["Si", "2n", 0.3882, 0.5, 0.1089]], "relaxed_in": "r²SCAN", "starting_structure": "a calculated one from the Alexandria database"}, "ground_state": {"method": "r²SCAN", "program": "our DFT code", "energy_above_hull_meV_per_atom": 98, "magnetic_order": "none"}, "run_times": {"this_property": ["Our DFT code, r²SCAN single point with Bader charges (11 atoms, 360 k-points): 12 s on 16 vCPUs (AMD EPYC)."]}}